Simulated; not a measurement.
{"formula": "Sr3Cu2Ge3", "space_group": "Cmcm", "property": "electric field gradients and quadrupole couplings", "method": {"name": "r²SCAN", "program": "dft", "known_error": "In our tests on 74 crystals, 83 quadrupole couplings of various elements lay typically 10% from the measured ones, and within 25% four times in five, though small ones can be far off."}, "notes": ["The gradients are for atoms at rest. Vzz is the tensor's principal value of largest size. A coupling is the size of eQVzz/h, for the isotope's tabulated quadrupole moment Q (Stone, IAEA, INDC(NDS)-0833, 2021). A site's number counts its element's sites in the structure's order."], "caution": "Some of these results are doubtful; see the notes after them.", "values": {"sites": {"Sr1": {"Vzz_1e21_V_per_m2": -3.88, "asymmetry": 0.8, "isotope": "87Sr", "quadrupole_coupling_size_MHz": 28.6, "highest_NQR_line_MHz": 4.51}, "Sr2": {"Vzz_1e21_V_per_m2": -2.67, "asymmetry": 0.04, "isotope": "87Sr", "quadrupole_coupling_size_MHz": 19.7, "highest_NQR_line_MHz": 3.28}, "Cu": {"Vzz_1e21_V_per_m2": 7.15, "asymmetry": 0.43, "Vzz_axis": "at 90° to its shortest bond (to Ge)", "isotope": "63Cu", "quadrupole_coupling_size_MHz": 38.0, "highest_NQR_line_MHz": 19.6}, "Ge1": {"Vzz_1e21_V_per_m2": 11.8, "asymmetry": 0.12, "isotope": "73Ge", "quadrupole_coupling_size_MHz": 56.1, "highest_NQR_line_MHz": 9.34}, "Ge2": {"Vzz_1e21_V_per_m2": 1.2, "asymmetry": 0.91, "isotope": "73Ge", "quadrupole_coupling_size_MHz": 5.67, "highest_NQR_line_MHz": 0.878}}}, "structure": {"cell": {"a": 4.243, "b": 11.557, "c": 16.06}, "sites": [["Sr", "4c", 0, 0.0532, 0.25], ["Sr", "8f", 0, 0.3484, 0.0945], ["Cu", "8f", 0, 0.3623, 0.6195], ["Ge", "4c", 0, 0.7616, 0.25], ["Ge", "8f", 0, 0.0738, 0.0551]], "relaxed_in": "r²SCAN", "starting_structure": "a calculated one from the Alexandria database"}, "ground_state": {"method": "r²SCAN", "program": "dft", "energy_above_hull_meV_per_atom": 38, "magnetic_order": "none"}, "notes_on_the_results": {"notes": ["By Löwdin's projections, Cu's d orbitals hold 9.72 electrons, and dxy + dx²−y² − (dxz + dyz)/2 − dz² is −0.04, with z along the axis of Vzz. These counts move charge from anions to cations, so they compare only between sites with like neighbours, and to about 0.03 electron. A positive imbalance makes Vzz more positive, but uneven p orbitals, which aren't counted, often outweigh it.", "At Sr1, Sr2, Ge1 and Ge2, a coarser mesh of k-points may change the gradient by up to a quarter, or by 0.04 × 10²¹ V/m² where it is small.", "Where the asymmetry is near 1, Vzz's sign and axis say little."]}, "run_times": {"this_property": ["r²SCAN single point with electric field gradients, 2 runs (16 atoms): 37 s (480 k-points) and 41 s (288 k-points) on 16 vCPUs (Intel Xeon).", "r²SCAN single point (16 atoms, 288 k-points): 17 s on 16 vCPUs (AMD EPYC).", "Together these used 25 vCPU-minutes."]}}